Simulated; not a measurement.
{"formula": "Mg3InGa3", "space_group": "C2/m", "property": "plasma frequency and Fermi velocity", "method": {"name": "r²SCAN", "program": "The DFT code and BoltzTraP2 26.3.1", "known_error": "In our tests on 28 metals, its plasma frequencies missed the measured ones by 13% in the median and were mostly too high, most of all in the magnets Fe and FeSn, at 1.7 and 2.6 times the measured."}, "notes": ["BoltzTraP2 interpolated the bands from 1581 irreducible k-points. The sums over the Fermi surface are at 300 K, without spin–orbit coupling. The plasma frequency is Drude's, unscreened. All electrons are taken to have one mean free path λ, which isn't calculated. Correlations that make electrons heavier are left out."], "structure": {"cell": {"a": 7.285, "b": 9.648, "c": 8.624, "beta": 102.74}, "sites": [["Mg", "4g", 0, 0.1901, 0], ["Mg", "4h", 0, 0.2182, 0.5], ["Mg", "4i", 0.3784, 0, 0.1234], ["In", "4i", 0.3143, 0, 0.5285], ["Ga", "4i", 0.0568, 0, 0.2515], ["Ga", "8j", 0.2573, 0.1478, 0.7932]], "relaxed_in": "r²SCAN", "starting_structure": "a calculated one from the Alexandria database"}, "values": {"plasma_frequency_eV": 4.36, "rms_fermi_velocity_1e5_m_per_s": 6.58, "resistivity_times_mean_free_path_1e-16_ohm_m2": 18.1, "lowest_plasma_frequency_eV": 3.69, "highest_plasma_frequency_eV": 5.05, "resistivity_times_mean_free_path_along_best_axis_1e-16_ohm_m2": 14.0, "resistivity_times_mean_free_path_along_worst_axis_1e-16_ohm_m2": 24.4}, "ground_state": {"method": "r²SCAN", "program": "dft", "energy_above_hull_meV_per_atom": 114, "magnetic_order": "none"}, "notes_on_the_results": {"notes": ["The plasma frequency is 5.05 eV along b, 4.22 along a and 3.69 normal to the ab plane, with a root mean square of 4.36. On their own k-mesh, these sums have 0.35 states per eV and atom at the Fermi level.", "The resistivity times λ is 14.0 × 10⁻¹⁶ Ω m² along b, 18.6 at 5° from the normal to the bc plane and 24.4 at 5° from c, with a harmonic mean of 18.1."]}, "run_times": {"this_property": ["r²SCAN single point with band energies, 7 runs (14 atoms, 160 k-points): from 15 s (bands at 222 k-points) to 79 s (bands at 1,581 k-points) on 16 vCPUs, summing to 4.2 min.", "BoltzTraP2, band interpolation and Boltzmann transport, 4 runs (14 atoms, 8 bands): from 4 s (84 irreducible k-points) to 17 s (1,581 irreducible k-points) on 4 vCPUs (AMD EPYC), summing to 35 s.", "Together these used 70 vCPU-minutes."]}}